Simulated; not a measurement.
{"formula": "Y2NbPt9", "space_group": "P4/mmm", "property": "orbital make-up of the electronic states", "method": {"name": "r²SCAN, with Löwdin's projections of the states", "program": "our DFT code", "known_error": "In our tests on 61 crystals, our DFT code and VASP agreed within 0.05 eV on a centre and 1 point on a share nine times in ten, but another choice of orbitals often changes a share by 10 to 60% of itself, and typically moves a centre by 0.1 eV, or by 0.3 for an early metal's d and 0.7 for a metal's p."}, "notes": ["Our DFT code projects the states on free atoms' orbitals, made orthogonal by Löwdin's method, and our own script averages over energy, so counts and shares are approximate.", "A shell's centre is the mean energy of the middle 80% of its filled states, over all its element's atoms, and its marks are the means around their 10% and 90% points. Its count includes its share of the bonds, so a formally empty shell has one too.", "Energies are from the Fermi level, and states are counted down to −12 eV, or −17 for Y 4d and Nb 4d. A shell may have gaps between its marks, so its centre is a mean and needn't be a level. Weight in a distant band can pull a mark far out, and the centre too.", "Densities of states are of both spins, and are converged to about 5%, except beside narrow peaks and in dips. Those at the Fermi level are averaged over about 0.1 eV, so beside a steep edge they take in its tail.", "The rest of the states lies in shells that aren't named, such as most elements' outer s, or in no orbital, as between the atoms. Most metals' empty p shells aren't projected on, so their neighbours' counts and shares take in part of that weight.", "The d shell of Y is wide enough to take in part of the neighbours' states, so its weight in the filled states and at the Fermi level can be too high.", "These states are calculated without spin–orbit coupling, which would split Pt 5d."], "values": {"filled_shells": {"Y 4d": {"electrons_per_atom": 2.2, "centre_eV": -3.51, "lower_mark_eV": -5.8, "upper_mark_eV": -0.9}, "Nb 4d": {"electrons_per_atom": 4.0, "centre_eV": -3.93, "lower_mark_eV": -6.5, "upper_mark_eV": -1.0}, "Pt 5d": {"electrons_per_atom": 9.0, "centre_eV": -3.39, "lower_mark_eV": -5.6, "upper_mark_eV": -1.2}}, "states_at_the_fermi_level_per_eV_per_atom": 0.31, "mean_states_per_eV_per_atom_in_ranges_from_the_fermi_level": {"−1.5 to 0 eV": 0.74, "−0.3 to 0 eV": 0.52, "0 to 0.3 eV": 0.18, "0 to 1.5 eV": 0.5}, "shares_at_the_fermi_level_percent": {"Pt 5d": 80, "Nb 4d": 5, "Y 4d": 3, "the rest": 11}, "states_at_the_fermi_level_per_eV_per_atom_of_its_element": {"Y 4d": 0.059, "Nb 4d": 0.2, "Pt 5d": 0.33}}, "structure": {"cell": {"a": 4.054, "c": 12.176}, "sites": [["Y", "2g", 0, 0, 0.3329], ["Nb", "1a", 0, 0, 0], ["Pt", "1c", 0.5, 0.5, 0], ["Pt", "2e", 0, 0.5, 0.5], ["Pt", "2h", 0.5, 0.5, 0.3274], ["Pt", "4i", 0, 0.5, 0.1543]], "relaxed_in": "r²SCAN", "starting_structure": "a calculated one from the Alexandria database"}, "ground_state": {"method": "r²SCAN", "program": "our DFT code", "energy_above_hull_meV_per_atom": 0, "magnetic_order": "none"}, "notes_on_the_results": {"notes": ["Within 1.5 eV of the Fermi level the density of states, per eV and atom and averaged over about 0.1 eV, is highest (1.10) at +1.30 eV. Within 1.5 eV of the Fermi level it is lowest (0.090) at +0.35 eV."]}, "run_times": {"this_property": ["Our DFT code, r²SCAN single point with density of states (12 atoms, 243 k-points, 1,536-point k-mesh for the density of states): 27 s on 16 vCPUs (AMD EPYC)."]}}